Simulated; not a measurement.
{"formula": "Ag8Al3", "space_group": "C2/m", "property": "Bader charges", "method": {"name": "r²SCAN, with Bader's analysis of the density", "program": "our DFT code", "known_error": "In our tests on over 100 crystals, our DFT code's and VASP's mean charges of an element differed by 0.01 e in the median, and by about 0.3 e at most, in perchlorates, where our DFT code's match a calculation with all the electrons."}, "notes": ["Sites are numbered by element in the order of the structure's list, and are given only where an element's atoms differ by 0.05 e or more.", "A Bader charge is not an oxidation state: in a salt it's usually smaller, and in an alloy it also counts how the atoms share the space.", "Our own script averages the atoms' charges, and gives any maximum of the density on a bond between two like atoms of a non-metal or metalloid to those atoms.", "Electrons between the atoms, as in an electride, count as an atom's unless the density has a maximum there."], "caution": "The crystal's structure or ground state is in some doubt; see the notes after the results.", "structure": {"cell": {"a": 9.262, "b": 3.869, "c": 10.552, "beta": 105.37}, "sites": [["Ag", "4i", 0.1842, 0, 0.2747], ["Ag", "4i", 0.2788, 0, 0.9111], ["Ag", "4i", 0.3695, 0, 0.5443], ["Ag", "4i", 0.4536, 0, 0.1828], ["Al", "2a", 0, 0, 0], ["Al", "4i", 0.095, 0, 0.6376]], "relaxed_in": "r²SCAN", "starting_structure": "a calculated one from the Alexandria database"}, "values": {"mean_charges_e": {"Ag": -0.39, "Al": 1.04}, "charges_of_unlike_sites_e": {"Ag1": -0.34, "Ag2": -0.34, "Ag3": -0.49, "Ag4": -0.38}, "mean_basin_volumes_Å3": {"Ag": 18.4, "Al": 11.7}}, "ground_state": {"method": "r²SCAN", "program": "our DFT code", "energy_above_hull_meV_per_atom": 28, "magnetic_order": "none"}, "notes_on_the_results": {"notes": ["The remaining notes are on the crystal's structure and ground state.", "Started from a learned potential's guess instead, DFT relaxes the crystal into another form, with space group C2/m and 16.58 Å³ per atom, which is 7 meV per atom lower.", "Another structure of this formula, one built by analogy with a form of Au₈Al₃, in space group R-3c, lies 11 meV per atom below the crystal."]}, "run_times": {"this_property": ["Our DFT code, r²SCAN single point with Bader charges (11 atoms, 540 k-points): 13 s on 16 vCPUs (AMD EPYC)."]}}